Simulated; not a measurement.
{"formula": "Sr3MnBr8", "space_group": "C222", "property": "effective masses", "method": {"name": "r²SCAN+U+rVV10 without spin–orbit coupling or phonons, as the bare bands' conductivity masses, averaged over each edge's carriers at 300 K", "program": "The DFT code and BoltzTraP2 26.3.1"}, "notes": ["A carrier's mass is the harmonic mean over directions.", "The distance to the next band is the least at one k-point, among the states within 0.1 eV of the edge.", "A density-of-states mass is that of one band with both spins which would hold as many carriers.", "The moments are held in their order, which a real crystal may have lost at 300 K. Another order, even of nearly the same energy, can halve or double a heavy mass.", "Values are capped at 50 mₑ. A heavier mass is only rough, and the interpolation's noise can make it far too light.", "These masses can depend strongly on the U, and with the same U two codes differed by a quarter in one of our tests. Real carriers in such a crystal may hop as small polarons, which are left out.", "The remaining notes are on the crystal's structure and ground state.", "In our tests on five chlorides and bromides, the gap in r²SCAN with a U was up to 1.5 eV too narrow.", "r²SCAN+U+rVV10 can choose the wrong magnetic order, or give one to a crystal that really has none."], "caution": "Some of these results are doubtful; see the notes after them.", "values": {"electron_mass_mₑ": 0.77, "electron_masses_by_direction_mₑ": {"along c": 0.61, "along a": 0.87, "along b": 0.91}, "electron_density_of_states_mass_mₑ": 0.44, "effective_density_of_conduction_states_at_300_K_per_cm3": 7.4e+18, "conduction_bottom_at": "Γ", "distance_to_the_next_conduction_band_of_its_spin_eV": 0.17, "distance_to_the_conduction_bottom_of_the_other_spin_eV": 0.07, "hole_mass_mₑ": 5.2, "hole_masses_by_direction_mₑ": {"along a": 3.5, "along c": 3.6, "along b": "over 50"}, "hole_density_of_states_mass_mₑ": 5.4, "effective_density_of_valence_states_at_300_K_per_cm3": 3.2e+20, "valence_top_at": "Γ", "distance_to_the_next_valence_band_of_its_spin_eV": 0.0, "distance_to_the_valence_top_of_the_other_spin_eV": 0.51}, "structure": {"cell": {"a": 8.427, "b": 12.406, "c": 8.512}, "sites": [["Sr", "2a", 0, 0, 0], ["Sr", "4k", 0.25, 0.25, 0.7441], ["Mn", "2d", 0, 0, 0.5], ["Br", "4g", 0, 0.2442, 0], ["Br", "4h", 0, 0.217, 0.5], ["Br", "8l", 0.2324, 0.005, 0.7265]], "relaxed_in": "r²SCAN+U+rVV10 (U = 1.7 eV on Mn)", "starting_structure": "a calculated one from the Alexandria database"}, "ground_state": {"method": "r²SCAN+U+rVV10", "program": "dft", "energy_above_hull_meV_per_atom": 84, "magnetic_order": "ferromagnetic", "kind_of_order_is_decided_in_this_method": false}, "notes_on_the_results": {"notes": ["Holes, whose edge lies at Γ: 3.48 mₑ along a, 3.61 along c and 56 along b, with a harmonic mean of 5.15. Their density-of-states mass, that of one band with both spins which would hold as many carriers as all their valleys do, is 5.42 mₑ. At the edge's own wavevector, the next band of its spin lies 0.12 eV lower. Among the states within 0.1 eV of the edge, that vertical distance falls to zero. The other spin's edge lies about 0.51 eV lower.", "The remaining notes are on the crystal's structure and ground state.", "The magnetic order is undecided, since the lowest states are too close to rank with confidence. The spins lie 7.5 Å or more apart and hardly couple, so they would be paramagnetic at all but the lowest temperatures.", "The gap depends on the order: in r²SCAN+U+rVV10 and on the same k-points, another state, with opposed spins and no net moment, has a gap that is 0.18 eV wider."], "on_the_method": {"known_error": "We have no test on magnets or on bands as narrow as its holes', whose masses depend strongly on the functional and the U, and whose real carriers often hop as small polarons."}}, "run_times": {"this_property": ["r²SCAN+U+rVV10 single point with band energies, 6 runs (12 atoms, 128 k-points, spin-polarised): from 45 s (bands at 32 k-points) to 2.6 min (bands at 320 k-points) on 16 vCPUs (Intel Xeon), summing to 8.6 min.", "BoltzTraP2, band interpolation and Boltzmann transport (12 atoms, 8 bands, 465 irreducible k-points): 12 s on 4 vCPUs (AMD EPYC).", "Together these used 2.3 vCPU-hours."]}}